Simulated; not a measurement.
{"formula": "MgCd3Te4", "space_group": "P-43m", "property": "Seebeck coefficient against doping and temperature", "of": {"carriers": "holes"}, "method": {"name": "Boltzmann equation at a constant relaxation time, on r²SCAN's bands with spin–orbit coupling and without rVV10", "program": "The DFT code and BoltzTraP2 26.3.1"}, "notes": ["BoltzTraP2 interpolated the bands from 60 k-points that symmetry leaves distinct, and misses further points near the edges by about 1 meV.", "Each mass is that of one parabolic band with as many holes and the same conductivity or Seebeck coefficient.", "While one sign of carrier conducts, the coefficient depends on how the relaxation time changes with energy, and not on its length. The second set of values has scattering in proportion to the density of states, which in doped crystals missed measurements by more, nearly always falling short, and sometimes had the wrong sign.", "The highest power factor is sought among the dopings of 10¹⁷ to 10²¹ per cm³ that give the coefficient the carriers' own sign, and leave the Fermi level within 0.5 eV of the gap.", "Doping only moves the Fermi level in the static crystal's bands, which is crude at 10²¹ per cm³. Phonon drag and polarons are left out, and whether the crystal can be so doped or so heated isn't calculated.", "The remaining notes are on the crystal's structure and ground state.", "The gap in r²SCAN+rVV10 is typically 20 to 30% too narrow, by our tests.", "With spin–orbit coupling a gap in r²SCAN+rVV10 is usually too narrow, so it needn't be nearer the real one than the gap without."], "caution": "Some of these results are doubtful; see the notes after them.", "structure": {"cell": {"a": 6.496}, "sites": [["Mg", "1a", 0, 0, 0], ["Cd", "3c", 0, 0.5, 0.5], ["Te", "4e", 0.2472, 0.2472, 0.2472]], "relaxed_in": "r²SCAN+rVV10", "starting_structure": "an ordered model of a disordered alloy, made by putting other elements into a structure from the Materials Project or the Crystallography Open Database and relaxing it with the learned potential PET-OMat"}, "values": {"net_doping_per_cm3": [1e+18, 1e+19, 1e+20, 1e+21], "seebeck_coefficient_microvolt_per_K": {"300 K": [493, 297, 125, 37], "600 K": [588, 391, 203, 74], "900 K": [648, 450, 258, 106]}, "seebeck_coefficient_with_scattering_by_density_of_states_microvolt_per_K": {"300 K": [438, 245, 84, 13], "600 K": [530, 333, 149, 30], "900 K": [581, 386, 195, 49]}, "conductivity_over_relaxation_time_1e18_per_ohm_m_s": {"300 K": [0.044, 0.43, 4.2, 34], "600 K": [0.041, 0.41, 3.9, 33], "900 K": [0.038, 0.38, 3.7, 32]}, "undoped_seebeck_coefficient_microvolt_per_K": {"900 K": -509}, "undoped_seebeck_coefficient_with_scattering_by_density_of_states_microvolt_per_K": {"900 K": -782}, "undoped_conductivity_over_relaxation_time_1e18_per_ohm_m_s": {"900 K": 0.00075}, "undoped_carriers_of_each_sign_per_cm3": {"900 K": 3500000000000000.0}, "fermi_level_below_the_valence_band_top_eV": {"300 K": [-0.08, -0.02, 0.07, 0.31], "600 K": [-0.22, -0.1, 0.04, 0.3], "900 K": [-0.39, -0.21, -0.01, 0.28]}, "conductivity_mass_in_electron_masses": {"300 K": [0.65, 0.65, 0.67, 0.84], "600 K": [0.69, 0.7, 0.71, 0.85], "900 K": [0.74, 0.74, 0.76, 0.88]}, "seebeck_mass_in_electron_masses": {"300 K": [0.99, 1.0, 1.0, 1.2], "600 K": [1.0, 1.0, 1.1, 1.3], "900 K": [1.1, 1.1, 1.1, 1.3]}, "highest_power_factor_over_relaxation_time_1e10_W_per_m_K2_s": {"300 K": 6.5, "600 K": 19, "900 K": 36}, "doping_at_that_power_factor_per_cm3": {"300 K": 9e+19, "600 K": 3e+20, "900 K": 8e+20}, "seebeck_coefficient_at_that_power_factor_microvolt_per_K": {"300 K": 129, "600 K": 126, "900 K": 115}, "gap_of_these_bands_eV": 1.41}, "ground_state": {"method": "r²SCAN+rVV10", "program": "dft", "energy_above_hull_meV_per_atom": 2, "magnetic_order": "none"}, "notes_on_the_results": {"notes": ["The bands have a gap of 1.41 eV, against a gap of 1.67 eV without spin–orbit coupling.", "Within 0.3 eV of their top, the valence bands have maxima at Γ (one valley, shared by 2 bands).", "The undoped values hang on the gap, and the coefficient above all on the assumption that electrons and holes have the same relaxation time. At 900 K they hold only for a perfect crystal, since a real one's defects can outnumber so few carriers. At 900 K the coefficient can be tens of μV/K off, since the sums count no state over 18 kT from the Fermi level. At 300 and 600 K the gap is too wide for the sums to give them."], "on_the_method": {"known_error": "In our only tests with gaps over 1 eV in r²SCAN, on three oxides and TiCoSb, whose gaps reach 2.2 eV, it fell short of all 14 measured coefficients, typically by a third."}}, "run_times": {"this_property": ["r²SCAN single point, 2 runs (8 atoms): 6 s (32 k-points) and 10 s (128 k-points) on 4 vCPUs (AMD EPYC).", "r²SCAN single point with band energies, 2 runs (8 atoms, 32 k-points): 8 s (bands at 8 k-points) and 9 s (bands at 19 k-points) on 4 vCPUs (AMD EPYC).", "r²SCAN+SOC single point with band energies, 3 runs (8 atoms, 32 k-points): from 14 s (bands at 14 k-points) to 22 s (bands at 46 k-points) on 16 vCPUs (AMD EPYC), summing to 50 s.", "r²SCAN+SOC single point with band energies (8 atoms, 32 k-points, bands at 10 k-points): 29 s on 4 vCPUs (AMD EPYC).", "BoltzTraP2, band interpolation and Boltzmann transport (8 atoms, 16 bands, 60 irreducible k-points): 7 s on 4 vCPUs (AMD EPYC).", "BoltzTraP2, band interpolation and search for valleys (8 atoms, 16 bands, 60 irreducible k-points): 5 s on 4 vCPUs (AMD EPYC).", "Together these used 18 vCPU-minutes."]}}